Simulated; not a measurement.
{"formula": "AgRhAsO6", "space_group": "P-31c", "property": "band gap", "method": {"name": "HSE06, without phonons or spin–orbit coupling", "program": "The DFT code, with its own PAW data", "known_error": "In our one test on a magnet of a 4d or 5d metal HSE06's gap was about 2 eV wider than the measured one, and in 44 magnetic insulators of 3d metals it missed by 0.7 eV on average."}, "notes": ["An atomic sphere holds only a third to three quarters of a 4d or 5d ion's spin.", "The remaining notes are on the crystal's structure and ground state.", "Without a U, r²SCAN can turn an insulating oxide or halide with moments into a metal.", "r²SCAN can give a metal moments that are too large, or that the real one lacks, and can choose the wrong order."], "caution": "Some of these results are doubtful; see the notes after them.", "structure": {"cell": {"a": 5.011, "c": 9.255}, "sites": [["Ag", "2b", 0, 0, 0], ["Rh", "2c", "1/3", "2/3", 0.25], ["As", "2d", "2/3", "1/3", 0.25], ["O", "12i", 0.0151, 0.3782, 0.6382]], "relaxed_in": "r²SCAN", "starting_structure": "a calculated one from the Alexandria database"}, "values": {"band_gap_eV": 0.15, "gap_type": null, "least_direct_gap_eV": null, "sizes_of_the_largest_moments_within_atomic_spheres_μB": {"Rh": 0.95, "Ag": 0.54, "O": 0.24}}, "ground_state": {"method": "r²SCAN", "program": "dft", "energy_above_hull_meV_per_atom": 103, "band_gap_eV": 0.0, "magnetic_order": "ferrimagnetic"}, "notes_on_the_results": {"notes": ["By itself the majority spin has a gap of 0.84 eV, and the minority spin one of 0.15.", "The band edges were sought over the whole zone, but the least direct gap wasn't.", "HSE06's state is the lowest that the DFT code found in a search among other orbitals, spin states and valences, in the ground state's cell and magnetic order.", "It lies 5.8 meV per atom below the state that HSE06 reaches without a search, which has no gap.", "Its electrons have less symmetry than the structure, which wasn't relaxed in that state.", "A distortion would probably widen the gap.", "The DFT code warns that a still lower state of the electrons may exist.", "The search can miss a lower state, and doesn't try orders of the charges or orbitals that need a larger cell.", "The gap is from a k-mesh of 75 points, and is 2% wider on one of 196.", "HSE06 can hold up moments and open a false gap in a compound of a 4d or 5d metal that is really a metal, as many ruthenates and molybdates are.", "The remaining notes are on the crystal's structure and ground state.", "In its magnetic order, a distortion shifts atoms by up to 0.02 Å, which is averaged out in the structure that is given.", "The ground state leaves out spin–orbit coupling, which is strong on Rh, and can change or remove the moments, and with them the order and any gap."]}, "run_times": {"this_property": ["HSE06 single point (18 atoms, 75 k-points, spin-polarised): 2.1 min on 16 vCPUs (Intel Xeon).", "HSE06 search for a lower state of the electrons (18 atoms, 75 k-points, spin-polarised): 93 min on 16 vCPUs (Intel Xeon).", "HSE06 single point with a search for the band edges (18 atoms, 75 k-points, spin-polarised): 1.8 min on 16 vCPUs (Intel Xeon).", "HSE06 single point with a search for the band edges, on a denser k-mesh (18 atoms, 196 k-points, spin-polarised): 12 min on 16 vCPUs (Intel Xeon).", "Together these used 29 vCPU-hours."]}}